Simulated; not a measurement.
{"formula": "BaY2O4", "space_group": "Pnma", "property": "core-level binding energy in X-ray photoemission", "of": {"line": "Ba 3d5/2"}, "method": {"name": "HSE06 without the valence electrons' spin–orbit coupling, with a core electron taken out of one atom in a supercell of 84 atoms, and the valence electrons relaxed (ΔSCF)", "program": "dft", "known_error": "In our tests without moments, this calculation in HSE06 put 15 measured lines of elements past Ti too low by 0.4 to 2.8 eV, and in our runs it put the 3d lines of Ba and Cs about 5 eV below estimates that add r²SCAN's shift to the metal's measured line, so only differences between one element's crystals should be set against measurements."}, "notes": ["The hole leaves the supercell charged. The DFT code adds 0.46 eV for its periodic images, with the electrons' permittivity of 4.0 to 4.1 that it gives in r²SCAN.", "Counted from the valence band's top, an energy tells as much of that top as of the atom's charge, and a spectrum that is counted from the Fermi level would lie higher.", "The energies are the calculation's own, with no measured line to set their scale. In the supercell, the DFT code's search for a lower state of the electrons was off. Satellites, vibrations and surfaces are left out.", "The remaining notes are on the crystal's structure and ground state.", "The gap in r²SCAN is typically 20 to 30% too narrow, by our tests."], "caution": "The crystal's structure or ground state is in some doubt; see the notes after the results.", "structure": {"cell": {"a": 10.412, "b": 3.455, "c": 12.127}, "sites": [["Ba", "4c", 0.2468, 0.25, 0.1491], ["Y", "4c", 0.0735, 0.25, 0.3889], ["Y", "4c", 0.078, 0.25, 0.8911], ["O", "4c", 0.0709, 0.25, 0.5742], ["O", "4c", 0.2906, 0.25, 0.8405], ["O", "4c", 0.384, 0.25, 0.5183], ["O", "4c", 0.4813, 0.25, 0.283]], "relaxed_in": "r²SCAN", "starting_structure": "a calculated one from the Materials Project"}, "values": {"binding_energy_from_the_valence_band_top_eV": 773.08, "counted_from": "the valence band's top"}, "ground_state": {"method": "r²SCAN", "program": "dft", "energy_above_hull_meV_per_atom": 0, "magnetic_order": "none"}, "notes_on_the_results": {"notes": ["The same calculation in plain r²SCAN gives 776.68 eV. Part of that difference is the core's own, and alike in all of the element's crystals.", "The remaining notes are on the crystal's structure and ground state.", "Learned potentials relaxed some other structures of this formula and put them higher, and DFT didn't calculate them, so one may still be lower."]}, "run_times": {"this_property": ["HSE06 single point (28 atoms, 12 k-points): 23 s on 16 vCPUs (AMD EPYC).", "r²SCAN DFPT permittivity and Born charges with their ground state (28 atoms, 24 k-points, 24-point k-mesh for the density and further k-points of its own for the field's response): 86 s on 4 vCPUs (Intel Xeon 6975P-C).", "pydefect, image-charge correction: 2 s on 4 vCPUs (AMD EPYC).", "HSE06 ΔSCF core-level binding energy from a ground state and a spin-polarised core-hole run (84 atoms, 4 k-points): 34 min on 32 vCPUs (Intel Xeon).", "r²SCAN single point (28 atoms, 12 k-points): 8 s on 4 vCPUs (AMD EPYC).", "r²SCAN ΔSCF core-level binding energy from a ground state and a spin-polarised core-hole run (84 atoms, 4 k-points): 80 s on 16 vCPUs (AMD EPYC).", "Together these used 19 vCPU-hours."]}}